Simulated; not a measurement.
{"formula": "Au2S", "space_group": "Pn-3m", "property": "lattice thermal conductivity", "of": {"temperature_K": 600}, "method": {"name": "the phonons' Boltzmann equation with three-phonon, four-phonon and isotope scattering, and wave-like tunnelling between branches, on forces from r²SCAN", "program": "The DFT code, phono3py 4.13 and FourPhonon 1.3, with our own scripts for the force constants", "known_error": "In our tests near 300 K, some in PBEsol, crystals that were too anharmonic for this method or had imaginary modes came out at 0.3 to 4 times the measured value."}, "notes": ["Wavevectors q are in the reciprocal axes of the conventional cell.", "The values leave out spin–orbit coupling.", "The remaining notes are on the crystal's structure and ground state.", "The gap in r²SCAN is typically 20 to 30% too narrow, by our tests.", "With spin–orbit coupling a gap in r²SCAN is usually too narrow, so it needn't be nearer the real one than the gap without."], "caution": "Some of these results are doubtful; see the notes after them.", "values": {"conductivity_W_per_m_K": null}, "structure": {"origin_choice": 2, "cell": {"a": 5.279}, "sites": [["Au", "4b", 0, 0, 0], ["S", "2a", 0.25, 0.25, 0.25]], "relaxed_in": "r²SCAN", "starting_structure": "a measured one from the Crystallography Open Database"}, "ground_state": {"method": "r²SCAN", "program": "dft", "energy_above_hull_meV_per_atom": 0, "magnetic_order": "none"}, "notes_on_the_results": {"notes": ["The conductivity isn't settled, since at 600 K the calculated widths of its phonons are on average 11.6% of their frequencies, and we trust this perturbation theory only up to 8%. Without four-phonon scattering, whose calculated rates are unsure once they are so high, the mean width would be 4.4%. The fitted force constants give no imaginary phonon.", "The solution itself came to 1.00 W/(m K), as a mean over directions. That and the figures below may be far off, and count as no values. In our tests, crystals that were too anharmonic mostly came out at 0.4 to 0.9 times their measured conductivities, but CuI at 4 times. The force constants were fitted to the forces in 78 randomly displaced supercells, with Born charges found by perturbation theory with r²SCAN.", "The heat capacity is 1.65 MJ/(m³ K). In displacements as large as classical thermal motion's, the cubic forces are 29% of the harmonic ones. The strongest bonds set that figure, which says little of a loosely held atom. Over all the modes, most of which carry little heat, the phonons' widths are on average 11.6% of their frequencies, and would be 4.4% without four-phonon scattering. Four-phonon collisions make 51% of the scattering of those that carry the heat.", "Half of the heat is carried by phonons below 58 cm⁻¹, and nine tenths below 138, in a spectrum that reaches 403 and whose widest gap runs from 166 to 369. Half is carried by free paths of over 2.3 nm, in modes that hold 14% of the heat capacity. Half is carried by phonons that are faster than 1.3 km/s, and half by those that live longer than 1.7 ps. These medians follow whichever modes still carry the heat, so more scattering can raise them.", "By frequency, in steps of 20 cm⁻¹ from zero, the shares of the heat are 11, 9, 33, 15, 5, 13, 6 and 8%, with 1% above 160. By branch, counted from the lowest at each wavevector, the first 6 carry 3, 9, 7, 8, 10 and 11%, and the other 12 together 52%.", "These are the 8 modes with the largest shares of the heat on this mesh of 2,197 wavevectors, each with its number of equivalent wavevectors, its frequency, speed and lifetime, and their joint share: branch 3 at q = (1/13, 0, 0), ×6, 14 cm⁻¹, 2.9 km/s, 6.4 ps, 1.1%; branch 7 at q = (6/13, 4/13, 3/13), ×48, 61 cm⁻¹, 2.0 km/s, 1.6 ps, 0.6%; branch 11 at q = (6/13, 5/13, 1/13), ×48, 119 cm⁻¹, 1.9 km/s, 1.8 ps, 0.6%; branch 12 at q = (6/13, 5/13, 1/13), ×48, 138 cm⁻¹, 1.7 km/s, 2.2 ps, 0.6%; branch 7 at q = (6/13, 5/13, 2/13), ×48, 61 cm⁻¹, 1.9 km/s, 1.7 ps, 0.6%; branch 11 at q = (6/13, 4/13, 1/13), ×48, 118 cm⁻¹, 1.9 km/s, 1.8 ps, 0.6%; branch 6 at q = (6/13, 4/13, 2/13), ×48, 54 cm⁻¹, 1.9 km/s, 1.5 ps, 0.6%; branch 11 at q = (5/13, 2/13, 1/13), ×48, 113 cm⁻¹, 1.8 km/s, 1.8 ps, 0.6%. The modes nearest Γ also stand for the longer waves that the mesh misses, so their shares, and those of the lowest frequencies, depend on the mesh. The four-phonon rates are sampled at random, so the lifetime and share of a mode that is scattered mostly that way can be far off.", "It would be 120% higher without four-phonon scattering, the same with one isotope of each element, and 2% lower by relaxation times, which treat every collision as resisting the flow. The rise without four-phonon scattering is more than those collisions' share suggests, partly since it rests on modes with little other scattering, which are sampled coarsely. Tunnelling between modes gives 29% of it, or 0.29 W/(m K), which is left out of the shares of the heat above. In grains of 100 nm, whose walls scatter every phonon, it is 0.98 W/(m K), or 98% as much. Of the heat in those grains, tunnelling aside, half is carried below 58 cm⁻¹ and nine tenths below 138, and the lowest three branches carry 19%. Tunnelling isn't calculated again for the mean values without four-phonon scattering, with one isotope of each element and in grains, but is held at 0.29 W/(m K).", "By the fitted force constants, the lowest optical mode at Γ is 31 cm⁻¹, with 100% of its kinetic energy on Au; and the lowest mode of the waves that double the cell, at R, is 6 cm⁻¹, with 94% of its kinetic energy on Au. Under 40 cm⁻¹ the fit can be off by tens of cm⁻¹, and can hide a weak instability.", "At 600 K its phonons are strongly damped. Heat then also shifts their frequencies, which is left out, and can change the value by a third or more.", "In its harmonic spectrum, by frozen waves, a mode at Γ or on the zone's boundary is too soft, beside the calculation's noise, to be sure of its frequency or that it's real.", "The remaining notes are on the crystal's structure and ground state.", "Its volume ends 16% larger than in the measured structure from which it began, which is beyond the usual error."]}, "run_times": {"this_property": ["Drawing of randomly displaced supercells: 1 s on 4 vCPUs (AMD EPYC).", "r²SCAN single point, 70 runs: from 13 s (18 atoms, 16 k-points) to 55 s (30 atoms, 12 k-points) on 4 vCPUs (AMD EPYC), summing to 37 min.", "r²SCAN single point, 12 runs (30 atoms): from 8 s (16 k-points) to 16 s (18 k-points) on 16 vCPUs (AMD EPYC), summing to 2.7 min.", "r²SCAN DFPT permittivity and Born charges with their ground state (6 atoms, 5×5×5 k-mesh, further k-points of its own for the field's response): 22 s on 4 vCPUs (Intel Xeon 6975P-C).", "phono3py and FourPhonon, phonon Boltzmann transport with three-phonon scattering and randomly sampled four-phonon processes, after a fit of force constants to given forces (6 atoms, 2,197 three-phonon q-points): 77 s on 16 vCPUs (AMD EPYC).", "Together these used 3.5 vCPU-hours."]}}